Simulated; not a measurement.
{"what": "Modifying a surface, as before an etch: O replaced by 2 F, on fluorinated rutile SnO₂(110), with 4.7 terminal F and 4.7 bridging F per nm²", "coverage": "6 exchanges in the cell, which is 4.7 per nm², or 1 for each (1×1) cell of the unreconstructed face", "series": "The coverage changes, through 1, 2, 3, 4 and 6 in the cell.", "method": "Plane-wave PAW DFT in our DFT code, with a smooth cutoff centred on 570 eV, a Γ-centred 2×2 mesh, a dipole correction, and Gaussian smearing of 0.02 eV, extrapolated to zero. Slabs and gases were relaxed in r²SCAN+rVV10. RPBE, rev-vdW-DF2 and HSE06 are single points on the r²SCAN+rVV10 structures and lattice, and of those only rev-vdW-DF2 has dispersion. The cell keeps the untreated lattice, so a modified layer can be strained. Energies have no zero-point, thermal or spin–orbit terms, and none is a barrier. Each slab's energy had a search for lower electronic states, spin-polarised ones included (a lighter one in HSE06). Each gas is the lowest of a few shapes, in each functional's own lowest spin, which needn't be the measured ground state.", "starting_surface": "Sn₄₈F₂₄O₈₄, over 128.8 Å². The slab was cut from the bulk crystal, with 4 trilayers, of which the lowest 2 are held. Some of the top layer's O were each exchanged for two F, at places that were sought with the learned potential PET-MAD and ranked in r²SCAN+rVV10. Its back has the same ending, which is held too. Binding on this face changes with the number of layers. On the bare slab, split water is bound about 0.1 eV (6%) more weakly than with five or six.", "search": "Basin hopping with short anneals, on the learned potentials PET-MAD-XS and PET-MAD-S (1.6), which have no spin, tried 18,844 structures, with the added atoms on the surface, in its bonds and beneath it. From the lowest, 200 more were tried on another learned potential. The surface's own atoms could move, but none was added or lost beyond the exchange, which fixes only the net composition. A structure didn't count if a molecule had come off, if two like added atoms had bonded, if one lay among the held atoms, or if it stood over 6 Å above the starting top. DFT calculated 19 of them and relaxed 14, with PET-MAD-S choosing the optimiser's steps. The lowest in this cell needn't be the real surface's form, nor one that it can reach.", "known_errors": "This surface's values haven't been checked against measurements. On elemental metals, r²SCAN+rVV10 overbound 14 measured adatoms by a mean 12% of their bonds (0.41 eV), and RPBE erred by 5%. Against nine measured enthalpies of reactions among main-group gases, the bare electronic energies were off by a mean 2% (0.16 eV) in r²SCAN+rVV10, 8% in RPBE, 5% in rev-vdW-DF2 and 2% in HSE06. Against four of tungsten's fluorides, which also lack spin–orbit coupling, r²SCAN+rVV10 overbound by a mean 7% (0.9 eV). Removal energies haven't been checked against measurements, and aren't etch rates. They can jump by several eV between coverages, with how well the hole heals. Of about 1,600 whose remaining atoms another calculation also reached, a fifth were over 10% lower with the rest in its lowest known form. RPBE's removal energies can be far below the others'. In one test each on Si, TiN and HfO₂, relaxing the slabs in RPBE at its own volume raised them by 1, 5 and 19% (up to 0.65 eV), which closed under a fifth of that difference. A second search, twice as hard and from another seed, ended over 0.05 eV a cell above or below the first in 3 of 78 plain overlayers, and in 33 of 76 rebuilt layers. Those 33 differed by a median 3% of the mean reaction energy (0.04 eV), and four by over 10%. On the same structures and one k-point, VASP differed from our DFT code by a mean 0.7% in both 173 reaction energies (0.01 eV) and 100 removal energies (0.03 eV). Lower structures can still have been missed. A rebuilt layer's shift of levels depends on the structure that its search ended in, which all the methods share. In 76 such layers a second search moved it by a mean 22% (0.24 eV) in r²SCAN+rVV10, and by up to 2 eV, with a change of sign. It moved 78 plain overlayers' shifts by a mean 4%, and seven of those by 0.05 to 0.5 eV.", "lowest_structure_in_r²SCAN+rVV10": "Back bonds broken in the cell, besides those of the atoms that were exchanged: 1 (1 of them to the starting surface's bridging OH, NHₓ or F). Added atoms that lie beneath a neighbour: 4. Atoms other than H, N, O, S and halogens that lie over 1.2 Å from the starting places that they best match: 2 Sn (up to 5.5 Å; 2 lifted by over 1.5 Å, and at most 3.6).", "reaction_energies_eV (negative is downhill)": [{"reaction": "O(surface) + 2 HF(g) → 2 F(surface) + H₂O(g)", "mean_from_the_starting_surface": {"r²SCAN+rVV10": -0.33, "RPBE": -0.21, "rev-vdW-DF2": -0.21, "HSE06": -0.19}, "methods_on_its_sign": "they agree", "mean_from_4_to_6_in_the_cell": {"r²SCAN+rVV10": -0.2, "RPBE": -0.06, "rev-vdW-DF2": -0.08, "HSE06": -0.04}}, {"reaction": "O(surface) + F₂(g) → 2 F(surface) + 1/2 O₂(g)", "mean_from_the_starting_surface": {"r²SCAN+rVV10": -3.47, "RPBE": -3.25, "rev-vdW-DF2": -3.2, "HSE06": -3.39}, "methods_on_its_sign": "they agree"}], "taking_off_an_atom": {"about": "The energy to take one atom of the surface into the gas, alone or with ligands from within 5 Å. PET-MAD-S ranked up to 12 unlike atoms that have enough within that reach, mostly with only their own and the nearest others, and DFT relaxed what the easiest of those left behind. That had no further search, so each value is an upper bound on its reaction's energy in this cell. A lone atom was taken from a modified site. Bonds and moves are net changes, since a like atom can drop into the hole. Only these products were tried.", "from_this_surface": [{"leaves_as": "SnF₄(g)", "its_unpaired_electrons_in_r²SCAN+rVV10": 0, "energy_eV": {"r²SCAN+rVV10": 1.77, "RPBE": -0.21, "rev-vdW-DF2": 1.1, "HSE06": 0.75}, "methods_on_the_sign": "they disagree, though the two with dispersion agree", "bonds_cut": {"Sn–F": 3}, "its_ligands": "It had 4 of its 4 ligands already.", "atoms_tried": 2, "largest_move_of_the_rest_Å": 0.9}]}, "the_modified_layer": {"about": "All in r²SCAN+rVV10, as means over each group. For the surface's own atoms, two numbers are the values before and after the modification. Bonds are judged by distance. A back bond joins two of the starting surface's atoms, other than H and terminal groups, and counts as broken once it's 25% longer or another atom has gone into it. ICOHP (more negative for a stronger covalent bond, and not a bond energy) and the bond order ICOBI come from our DFT code's own, still provisional projection, and compare only between bonds of the same elements. Bader's charges are left out where their basins are in doubt. Löwdin's depend on the projection, and show only trends. The starting surface already has atoms like the added ones, so which count as added, here and in the structure, goes only by matching their places, and differs from the net change. That also counts any contact that has only slipped across our limit for a bond, with hardly a move.", "added_atoms": [{"atoms": "5 F, bonded to 1 Sn", "height_over_those_Å": 1.04, "Bader_charge_e": -0.69, "Löwdin_charge_e": -0.51, "F–Sn": {"length_Å": 1.891, "ICOHP_eV": -6.23, "ICOBI": 0.63}}, {"atoms": "3 F, bonded to 2 Sn, with at least one of those over 0.6 Å above it", "height_over_those_Å": 0.26, "Bader_charge_e": -0.76, "Löwdin_charge_e": -0.49, "F–Sn": {"length_Å": 2.076, "range_Å": [2.03, 2.16], "ICOHP_eV": -3.72, "ICOBI": 0.33}}, {"atoms": "3 F, bonded to 2 Sn", "height_over_those_Å": -0.27, "Bader_charge_e": -0.73, "Löwdin_charge_e": -0.47, "F–Sn": {"length_Å": 2.084, "range_Å": [2.05, 2.15], "ICOHP_eV": -3.68, "ICOBI": 0.33}}, {"atoms": "1 F, bonded to 1 Sn, with at least one of those over 0.6 Å above it", "height_over_those_Å": -0.8, "Bader_charge_e": -0.73, "Löwdin_charge_e": -0.54, "F–Sn": {"length_Å": 1.926, "ICOHP_eV": -5.65, "ICOBI": 0.55}}], "net_change_in_the_count_of_F_atoms, by_their_bonds_to_atoms_other_than_H": {"F with 1": 5, "F with 2": 7}, "lowest_and_highest_added_atom_over_the_starting_top_Å": [-3.44, 2.72], "mean_distance_to_the_nearest_like_added_atom_Å": {"F": 2.9}, "the_surface's_atoms": [{"atoms": "8 Sn, bonded to 1 F of the added atoms", "rise_Å": 0.01, "Bader_charge_e": [2.65, 2.68], "change_of_Löwdin_charge_e": 0.05, "back_bonds_an_atom": {"before": 5.6, "kept": 4.6, "lost_in_the_exchange": 1.0}, "kept_back_bonds": {"to": "F, O", "length_Å": [2.064, 2.053], "ICOHP_eV": [-4.6, -4.72], "ICOBI": [0.476, 0.488]}}, {"atoms": "2 Sn, bonded to 2 F of the added atoms", "rise_Å": 0.01, "Bader_charge_e": [2.65, 2.7], "change_of_Löwdin_charge_e": 0.06, "back_bonds_an_atom": {"before": 5.0, "kept": 3.5, "lost_in_the_exchange": 1.5}, "kept_back_bonds": {"to": "O", "length_Å": [2.089, 2.076], "ICOHP_eV": [-4.37, -4.58], "ICOBI": [0.456, 0.485]}}, {"atoms": "1 lifted Sn, bonded to 2 F of the added atoms", "rise_Å": 2.48, "Bader_charge_e": [2.68, 2.77], "change_of_Löwdin_charge_e": 0.2, "back_bonds_an_atom": {"before": 6.0, "kept": 3.0, "lost_in_the_exchange": 3.0}, "kept_back_bonds": {"to": "F, O", "length_Å": [2.059, 2.092], "ICOHP_eV": [-4.3, -3.9], "ICOBI": [0.419, 0.379]}}, {"atoms": "1 lifted Sn, bonded to 4 F of the added atoms", "rise_Å": 3.64, "Bader_charge_e": [2.68, 2.8], "change_of_Löwdin_charge_e": 0.26, "back_bonds_an_atom": {"before": 6.0, "kept": 1.0, "broken": 1.0, "lost_in_the_exchange": 4.0}, "kept_back_bonds": {"to": "F", "length_Å": [2.079, 2.121], "ICOHP_eV": [-3.74, -3.3], "ICOBI": [0.34, 0.286]}}], "broken_back_bonds_in_the_cell": 1}, "levels_eV": {"about": "The edges are the highest filled and lowest empty levels on the mesh, from the vacuum over the top face. The whole slab's are often states of its untreated back, so the upper half's take only levels with a third or more of their weight above about the starting slab's middle, and can jump by 1 eV or more as a level crosses that share. They are a thin slab's, which may be surface states, and aren't the bulk's ionisation energy or electron affinity.", "edges": {"r²SCAN+rVV10": {"before": {"whole_slab": [-9.94, -7.77], "upper_half": [-9.94, -7.77]}, "after": {"whole_slab": [-10.56, -8.43], "upper_half": [-10.56, -8.43]}}, "HSE06": {"before": {"whole_slab": [-10.94, -7.65], "upper_half": [-10.94, -7.65]}, "after": {"whole_slab": [-11.67, -8.32], "upper_half": [-11.78, -8.32]}}}, "rise_of_the_vacuum_level_over_the_held_atoms'_potential": {"r²SCAN+rVV10": 0.69, "RPBE": 0.68, "rev-vdW-DF2": 0.66, "HSE06": 0.7}}, "other_structures": {"others_that_r²SCAN+rVV10_relaxed_to_within_0.01_to_0.2_eV_a_cell": 3, "some_with_other_sites_or_bonds (which needn't be the next lowest)": [{"r²SCAN+rVV10_energy_above_this_one_eV_a_cell": 0.21, "added_atoms": "5 F bonded to 2 Sn, with at least one of those over 0.6 Å above it; 4 F bonded to 1 Sn; 3 F bonded to 2 Sn. Broken bonds of the surface's own: 3."}, {"r²SCAN+rVV10_energy_above_this_one_eV_a_cell": 2.77, "added_atoms": "6 F bonded to 1 Sn; 6 F bonded to 2 Sn. Broken bonds of the surface's own: 0."}]}, "structure": {"about": "Relaxed in r²SCAN+rVV10, in Cartesian Å, and without its 84 deepest atoms.", "cell": [[11.709, 0.0, 0.0], [4.018, 10.997, 0.0], [0.0, 0.0, 34.0]], "added": ["F 3.16 0.18 18.77", "F 10.19 10.71 18.63", "F 7.55 6.20 17.84", "F 4.74 1.67 16.79", "F 9.95 7.04 16.11", "F 7.35 10.58 15.99", "F 13.02 6.55 13.94", "F 10.36 4.70 13.91", "F 10.61 10.04 13.73", "F 13.20 9.17 12.67", "F 7.83 5.50 12.66", "F 10.48 7.31 12.61"], "others": ["F 8.24 8.84 17.70", "Sn 8.63 10.92 17.59", "Sn 8.11 7.31 16.43", "F 6.07 7.88 16.11", "F 3.32 6.39 16.01", "F 7.30 0.99 16.00", "F 9.81 2.88 15.99", "F 12.28 4.74 15.96", "F 9.64 10.00 15.93", "F 13.28 9.29 15.44", "F 7.72 5.51 15.33", "F 0.06 0.03 15.29", "F 5.23 3.75 15.29", "F 2.49 1.91 15.23", "O 7.95 8.20 14.49", "Sn 8.51 10.13 14.22", "Sn 3.37 6.41 14.13", "Sn 7.16 0.97 14.11", "Sn 14.36 10.06 14.11", "Sn 9.78 2.71 14.11", "Sn 12.42 4.57 14.10", "Sn 5.93 8.28 14.09", "O 3.90 8.42 14.07", "O 5.07 1.10 14.06", "O 2.78 4.41 14.04", "Sn 3.93 2.76 14.02", "O 11.85 2.58 13.99", "O 7.73 2.98 13.99", "Sn 6.57 4.61 13.99", "O 5.44 6.27 13.98", "O 9.21 0.74 13.97", "Sn 1.27 0.92 13.88", "O 6.42 10.25 13.79", "O 5.25 3.67 12.73", "O 15.62 10.97 12.73", "O 2.64 1.87 12.70", "O 8.56 10.05 12.10", "O 3.32 6.43 12.06", "O 12.40 4.61 12.06", "O 7.14 0.98 12.05", "O 5.98 8.19 12.04", "O 9.78 2.76 12.04", "Sn 9.87 10.99 10.80", "Sn 7.26 9.18 10.77", "Sn 13.72 5.51 10.76", "Sn 11.09 3.68 10.76", "Sn 4.64 7.33 10.75", "Sn 8.47 1.84 10.75", "O 12.26 1.98 10.72", "O 6.05 10.85 10.71", "O 5.82 5.65 10.70", "O 7.31 3.54 10.70", "O 4.67 1.68 10.70", "Sn 10.48 7.34 10.69", "O 3.19 3.83 10.69", "O 3.44 9.01 10.68", "O 11.07 9.33 10.68", "O 9.63 0.14 10.68", "O 12.56 7.19 10.66", "O 8.41 7.48 10.65", "Sn 5.25 3.66 10.65", "Sn 15.70 11.00 10.65", "O 9.90 5.34 10.65", "Sn 2.62 1.84 10.64", "Sn 13.10 9.16 10.61", "Sn 7.87 5.52 10.60"]}, "run_times": ["r²SCAN+rVV10 relaxation of the starting surface in our DFT code, with other functionals' single points (156 atoms): 1,119 s on 16 vCPUs (AMD EPYC).", "r²SCAN+rVV10 relaxations of a gas in our DFT code, with other functionals' single points, 5 runs (2 to 5 atoms): 143 to 1,851 s each on 8 vCPUs (AMD EPYC, Intel Xeon).", "relaxations with the treatment undone, on the learned potential PET-MAD-S (1.6): 241 s on 16 vCPUs (Intel Xeon).", "HSE06 single points in our DFT code, from r²SCAN+rVV10's states, 2 runs (156 to 162 atoms): 3,916 to 5,238 s each on 32 vCPUs (AMD EPYC 9755, Intel Xeon).", "basin hopping on the learned potentials PET-MAD-XS and PET-MAD-S (1.6), 2 runs (162 atoms): 5,828 to 6,630 s each on 16 vCPUs (AMD EPYC, Intel Xeon).", "random changes to structures, with no calculation: 10 s on 4 vCPUs (Intel Xeon).", "relaxations with a learned potential, and not DFT (162 atoms): 27 s on one shared H100.", "r²SCAN+rVV10 relaxations of a coverage's candidates in our DFT code, with other functionals' single points (162 atoms): 8,947 s on 16 vCPUs (Intel Xeon).", "r²SCAN+rVV10 relaxations of the surfaces that products leave behind, in our DFT code, with other functionals' single points (157 atoms): 833 s on 16 vCPUs (AMD EPYC)."]}